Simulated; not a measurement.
{"formula": "Fr2UCl6", "space_group": "P-3m1", "property": "orbital make-up of the electronic states", "method": {"name": "r²SCAN+U (U = 1 eV on uranium), with Löwdin's projections of the states", "program": "dft", "known_error": "We haven't tested it with a U on an f shell, and without a U another choice of orbitals often changes a share by 10 to 60% of itself, and typically moves a centre by 0.1 eV, or by 0.3 for an early metal's d and 0.7 for a metal's p."}, "notes": ["The DFT code projects the states on free atoms' orbitals, made orthogonal by Löwdin's method, and our own script averages over energy, so counts and shares are approximate.", "A shell's centre is the mean energy of the middle 80% of its filled states, over all its element's atoms, and its marks are the means around their 10% and 90% points. Its count includes its share of the bonds, so a formally empty shell has one too.", "Energies are from the valence-band top, and states are counted down to −12 eV, or −17 for U 6d and Cl 3p. A shell may have gaps between its marks, so its centre is a mean and needn't be a level. Weight in a distant band can pull a mark far out, and the centre too.", "The U lowers the filled states of the shell that it acts on and raises the empty ones, so these figures depend on its size.", "In reality the 5f states of U are much changed by spin–orbit coupling and by correlation, which are left out, so their figures are only a rough guide.", "The shares of the highest filled and the lowest empty state are means over any states that are degenerate with them. Those within 0.3 eV can differ, since a flatter band nearby can outweigh that state.", "The rest of the states lies in shells that aren't named, such as most elements' outer s, or in no orbital, as between the atoms. Most metals' empty p shells aren't projected on, so their neighbours' counts and shares take in part of that weight.", "The d shell of U is wide enough to take in part of the neighbours' states, so its weight in the filled states can be too high.", "The remaining notes are on the crystal's structure and ground state.", "Nearly all the compounds of Fr from which the hull is built are copies of like elements' compounds, so a missing competing phase is likelier than usual.", "The ground state's moments on uranium are the spins alone, without the orbital moments that spin–orbit coupling brings. The real moments on uranium, and their order, may be quite different, or they may vanish.", "In our tests on UO₂, CeO₂ and CeF₃, the gap in r²SCAN+U was about 1 to 3 eV too narrow (against the measured gaps in Chen and Kaltsoyannis, J. Phys. Chem. C 126, 11426, 2022; Lukens et al., Chemical Science, 2023; and Itoh et al., Journal of Luminescence, 2009).", "With spin–orbit coupling a gap in r²SCAN+U is usually too narrow, so it needn't be nearer the real one than the gap without.", "r²SCAN+U can choose the wrong magnetic order, or give one to a crystal that really has none."], "caution": "The crystal's structure or ground state is in some doubt; see the notes after the results.", "values": {"filled_shells": {"U 6d": {"electrons_per_atom": 2.2, "centre_eV": null, "lower_mark_eV": null, "upper_mark_eV": -2.7}, "U 5f": {"electrons_per_atom": 2.8, "centre_eV": -0.84, "lower_mark_eV": -2.4, "upper_mark_eV": 0.0}, "Cl 3p": {"electrons_per_atom": 5.4, "centre_eV": -2.43, "lower_mark_eV": -3.5, "upper_mark_eV": -1.7}}, "shares_within_0.3_eV_of_the_valence_band_top_percent": {"U 5f": 86, "Cl 3p": 13, "the rest": 1}, "shares_within_0.3_eV_of_the_conduction_band_bottom_percent": {"U 5f": 86, "Cl 3p": 12, "the rest": 2}, "shares_of_the_highest_filled_state_percent": {"U 5f": 81, "Cl 3p": 18, "the rest": 1}, "shares_of_the_lowest_empty_state_percent": {"U 5f": 88, "Cl 3p": 9, "the rest": 3}, "other_spins_edge_below_the_valence_band_top_eV": 1.56, "other_spins_edge_above_the_conduction_band_bottom_eV": 0.92, "top_and_bottom_have_opposite_spins": false}, "structure": {"cell": {"a": 7.623, "c": 6.2}, "sites": [["Fr", "2d", "1/3", "2/3", 0.269], ["U", "1a", 0, 0, 0], ["Cl", "6i", 0.1654, 0.8346, 0.7618]], "relaxed_in": "r²SCAN+U (U = 1 eV on uranium)", "starting_structure": "a guess, made by putting other elements into another crystal's structure, with its cell estimated from like compounds, by learned potentials and a fit to DFT's volumes"}, "ground_state": {"method": "r²SCAN+U", "program": "dft", "energy_above_hull_meV_per_atom": 0, "magnetic_order": "ferromagnetic", "kind_of_order_is_decided_in_this_method": false}, "notes_on_the_results": {"notes": ["Part of U 6d lies far down, among the s bands, which pull its lower mark down to −14.8 eV, and can pull its centre too, which comes out at −5.36 eV, so neither is given as a value.", "The remaining notes are on the crystal's structure and ground state.", "The magnetic order is undecided, since the lowest states are too close to rank with confidence.", "The gap depends on the order: in r²SCAN+U and on the same k-points, another state, with opposed spins and no net moment, has a gap that is 0.05 eV wider.", "The electrons with a U may settle in several states, and this is the lowest that a search found in this cell."]}, "run_times": {"this_property": ["r²SCAN+U single point with density of states (9 atoms, 4×4×4 k-mesh, 9×9×9 k-mesh for the density of states, spin-polarised): 44 s on 16 vCPUs (Intel Xeon)."]}}